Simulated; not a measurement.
{"material": "Pt(111) on Li₂O(111) (antifluorite structure)", "family": "metal films on oxides and halides", "design": {"metal": "Pt(111)", "substrate": "Li2O(111)"}, "interface": "Pt(111) on Li₂O(111) (antifluorite structure)", "metal_structure": "fcc", "model": "A clean film on a clean face, at 0 K. It is strained to a common cell with at least six of its atoms to a layer, and never to a smaller one or a multiple of that, even where the two lattices match, so it usually meets the face at many different sites. The work of adhesion is the work to part them, or twice the metal's surface energy if that is less. The contact angle follows from it by the Young–Dupré equation.", "method": "r²SCAN+rVV10 with PAW at 450 eV, in the DFT code. The learned potential PET-MAD searched for the face's reconstruction and the film's placing, and DFT relaxed the lowest that it found, with the ceramic's lower half held and the film's outer layers rigid. There is no dipole correction. Each material's crystal and surface energy, and an insulator's band edges, were calculated once beforehand, and aren't among this design's timed runs.", "check_against_measurements": {"summary": "The work of adhesion was compared with published wetting, mostly read at second hand (Harding 1970, Ogino 1973, Li 1992, Gladkikh 2015, and others). Nearly all is of liquid drops, whose works were divided by 0.78, the median ratio of the liquids' measured tensions to the calculated surface energies. On 46 pairs, changes were 0.73 J/m² off, against 0.84 for predicting none, but changes of substrate alone were no better than predicting none, and Fe, Co and Ni on silica came out about 1 J/m² too low. So the least change is supported only for a change of metal. A single contact angle, fitted to all pairs, does better, at 0.60. Pairs that reacted in the laboratory were left out, though some are allowed here, such as Ti on MgO. The angle was not scored, and the height and the barrier are unchecked. Three pairs that were found later, on Y₂O₃ and BaTiO₃, were missed by 0.4 to 0.6 J/m², and leave those figures nearly as they are. Only 16 of the listed crystals were compared, so the rest are unchecked, as are films of Sb, Bi and compounds.", "properties": {"work of adhesion": {"bar": "missed, with an error in a change of 0.73 J/m² where at most 0.45 was allowed, and 73% of signs right where 80% were needed", "least_change_taken_as_resolved": "0.8 J/m²"}}, "failed": {"a work of adhesion's change between two substrates": "an error in a change of 0.68 J/m², against a bar of 0.45 and 0.60 for predicting no change"}}, "known_limit": "The work to part is the strained film's, while the metal's surface energy is the unstrained one. The contact angle, the cap on the work of adhesion and any interface energy therefore mix the two, and may be biased where the strain changes the film's area by over 5%, as it does in this cell. The size of that bias wasn't calculated.", "work_of_adhesion_J_per_m2": 0.86, "work_to_part_J_per_m2": 0.86, "work_to_part_before_sides_relax_J_per_m2": 0.91, "work_to_part_by_PET_MAD_J_per_m2": 0.61, "contact_angle_degrees": 126, "metal_surface_energy_J_per_m2": 2.1, "ceramic_surface_energy_mean_of_both_faces_J_per_m2": 0.76, "first_layer_above_highest_ceramic_atom_angstrom": 2.44, "first_layer_to_nearest_ceramic_atom": {"Pt–Li": {"least_angstrom": 2.61, "mean_angstrom": 2.75}, "Pt–O": {"least_angstrom": 3.11, "mean_angstrom": 3.38}}, "in_the_top_angstrom_of_a_cell_of_the_bare_face": "1 Li and 1 O", "area_angstrom2": 63.1, "film_principal_strains": [0.0248, 0.0248], "angle_as_laid_between_film_shortest_in_plane_bond_and_face_shortest_repeat_degrees": 19.1, "k_mesh": [4, 4, 1], "electron_barrier_with_HSE06_edges_eV": 5.47, "ceramic_HSE06_gap_on_its_mesh_eV": 6.67, "barrier_range_over_the_middle_atoms_eV": 0.17, "barrier_definition": "The bulk's HSE06 conduction edge, lined up on the electrostatic potential at the slab's middle atoms, less the slab's r²SCAN+rVV10 Fermi level. The range is the span of those atoms' line-ups. That span is between single sites of a thin, relaxed slab, and isn't the mean's error. In 173 test designs the innermost atoms alone moved the mean by at most about 0.25 eV.", "bulk_HSE06_and_r2SCAN_edges_seconds_on_16_CPUs": 6, "structure_relaxed_by_PET_MAD": {"cell_angstrom": [[-1.613, 8.381, 0.0], [-6.452, -5.587, 0.0], [0.0, 0.0, 29.431]], "elements": ["Li", "Li", "Li", "Li", "Li", "Li", "Li", "O", "O", "O", "O", "O", "O", "O", "Li", "Li", "Li", "Li", "Li", "Li", "Li", "Li", "Li", "Li", "Li", "Li", "Li", "Li", "O", "O", "O", "O", "O", "O", "O", "Li", "Li", "Li", "Li", "Li", "Li", "Li", "Li", "Li", "Li", "Li", "Li", "Li", "Li", "O", "O", "O", "O", "O", "O", "O", "Li", "Li", "Li", "Li", "Li", "Li", "Li", "Li", "Li", "Li", "Li", "Li", "Li", "Li", "O", "O", "O", "O", "O", "O", "O", "Li", "Li", "Li", "Li", "Li", "Li", "Li", "Pt", "Pt", "Pt", "Pt", "Pt", "Pt", "Pt", "Pt", "Pt", "Pt", "Pt", "Pt", "Pt", "Pt", "Pt", "Pt", "Pt", "Pt", "Pt", "Pt", "Pt", "Pt", "Pt", "Pt", "Pt", "Pt", "Pt", "Pt", "Pt", "Pt", "Pt", "Pt", "Pt", "Pt", "Pt", "Pt"], "positions_angstrom": [[-3.231, 1.859, 5.5], [-1.618, 4.652, 5.5], [-6.456, 1.859, 5.5], [-1.618, -0.935, 5.5], [-6.456, -3.728, 5.5], [-4.844, -0.935, 5.5], [-4.844, 4.652, 5.5], [-4.842, 0.928, 6.133], [-3.229, 3.721, 6.133], [-1.616, 6.515, 6.133], [-3.229, -1.866, 6.133], [-1.616, 0.928, 6.133], [-6.455, -1.866, 6.133], [-6.455, 3.721, 6.133], [-6.456, -0.002, 6.797], [-4.843, 2.791, 6.797], [-3.23, 5.585, 6.797], [-4.843, -2.796, 6.797], [-3.23, -0.002, 6.797], [-1.618, 2.791, 6.797], [-0.005, -0.002, 6.797], [-4.839, 0.929, 8.118], [-3.226, 3.723, 8.118], [-1.613, 6.516, 8.118], [-3.226, -1.864, 8.118], [-1.613, 0.929, 8.118], [-6.452, -1.864, 8.118], [-6.452, 3.723, 8.118], [-6.45, 0.0, 8.782], [-4.837, 2.794, 8.782], [-3.224, 5.588, 8.782], [-4.837, -2.793, 8.782], [-3.224, 0.0, 8.782], [-1.611, 2.794, 8.782], [-8.062, 2.794, 8.782], [-3.226, 1.862, 9.442], [-1.613, 4.656, 9.442], [-6.452, 1.862, 9.442], [-1.613, -0.931, 9.442], [-6.452, -3.725, 9.442], [-4.839, -0.931, 9.442], [-4.839, 4.656, 9.442], [-6.452, -0.001, 10.767], [-4.838, 2.796, 10.768], [-3.225, 5.589, 10.767], [-4.841, -2.794, 10.768], [-3.226, 0.0, 10.765], [-1.614, 2.796, 10.767], [0.002, -0.001, 10.767], [-3.223, 1.864, 11.406], [-1.611, 4.658, 11.41], [-6.448, 1.862, 11.407], [-1.61, -0.93, 11.407], [-6.451, -3.724, 11.407], [-4.838, -0.93, 11.407], [-4.836, 4.659, 11.405], [-4.84, 0.932, 12.077], [-3.224, 3.733, 12.085], [-1.61, 6.516, 12.086], [-3.228, -1.861, 12.078], [-1.612, 0.932, 12.074], [-6.459, -1.862, 12.087], [-6.451, 3.725, 12.086], [-3.219, 1.851, 13.417], [-1.616, 4.658, 13.454], [-6.437, 1.86, 13.436], [-1.629, -0.918, 13.424], [-6.465, -3.737, 13.434], [-4.83, -0.918, 13.428], [-4.84, 4.671, 13.435], [-4.829, 0.931, 14.043], [-3.224, 3.734, 14.046], [-1.606, 6.517, 14.056], [-3.228, -1.851, 14.04], [-1.617, 0.928, 14.04], [-6.46, -1.864, 14.054], [-6.449, 3.724, 14.038], [-6.437, -0.01, 14.779], [-4.802, 2.809, 14.736], [-3.232, 5.633, 14.773], [-4.877, -2.785, 14.738], [-3.23, 0.012, 14.786], [-1.637, 2.781, 14.77], [-6.442, -5.623, 14.749], [-10.248, 1.708, 17.242], [-5.918, 5.423, 17.301], [-11.33, 7.263, 17.241], [-8.101, 3.624, 17.28], [-7.071, 11.016, 17.293], [-10.804, 4.503, 17.243], [-9.205, 9.181, 17.218], [-6.488, 8.228, 17.234], [-8.619, 6.394, 17.222], [-11.328, 2.946, 19.478], [-7.022, 6.684, 19.48], [-10.767, 0.149, 19.486], [-9.186, 4.831, 19.479], [-6.497, 3.883, 19.504], [-11.869, 5.726, 19.484], [-8.649, 2.024, 19.477], [-7.584, 9.453, 19.478], [-9.713, 7.604, 19.462], [-5.951, 9.772, 21.664], [-8.102, 7.909, 21.664], [-5.414, 6.978, 21.664], [-10.252, 6.047, 21.664], [-7.564, 5.116, 21.664], [-4.876, 4.185, 21.664], [-9.715, 3.253, 21.664], [-7.027, 2.322, 21.664], [-9.177, 0.46, 21.664], [-10.252, 1.701, 23.931], [-5.951, 5.426, 23.931], [-11.328, 7.289, 23.931], [-8.102, 3.564, 23.931], [-7.027, 11.013, 23.931], [-10.79, 4.495, 23.931], [-9.177, 9.151, 23.931], [-6.489, 8.22, 23.931], [-8.64, 6.357, 23.931]]}, "structure_relaxed_by_DFT": {"cell_angstrom": [[-1.613, 8.381, 0.0], [-6.452, -5.587, 0.0], [0.0, 0.0, 29.431]], "elements": ["Li", "Li", "Li", "Li", "Li", "Li", "Li", "O", "O", "O", "O", "O", "O", "O", "Li", "Li", "Li", "Li", "Li", "Li", "Li", "Li", "Li", "Li", "Li", "Li", "Li", "Li", "O", "O", "O", "O", "O", "O", "O", "Li", "Li", "Li", "Li", "Li", "Li", "Li", "Li", "Li", "Li", "Li", "Li", "Li", "Li", "O", "O", "O", "O", "O", "O", "O", "Li", "Li", "Li", "Li", "Li", "Li", "Li", "Li", "Li", "Li", "Li", "Li", "Li", "Li", "O", "O", "O", "O", "O", "O", "O", "Li", "Li", "Li", "Li", "Li", "Li", "Li", "Pt", "Pt", "Pt", "Pt", "Pt", "Pt", "Pt", "Pt", "Pt", "Pt", "Pt", "Pt", "Pt", "Pt", "Pt", "Pt", "Pt", "Pt", "Pt", "Pt", "Pt", "Pt", "Pt", "Pt", "Pt", "Pt", "Pt", "Pt", "Pt", "Pt", "Pt", "Pt", "Pt", "Pt", "Pt", "Pt"], "positions_angstrom": [[-3.231, 1.859, 5.5], [-1.618, 4.652, 5.5], [-6.456, 1.859, 5.5], [-1.618, -0.935, 5.5], [-6.456, -3.728, 5.5], [-4.844, -0.935, 5.5], [-4.844, 4.652, 5.5], [-4.842, 0.928, 6.133], [-3.229, 3.721, 6.133], [-1.616, 6.515, 6.133], [-3.229, -1.866, 6.133], [-1.616, 0.928, 6.133], [-6.455, -1.866, 6.133], [-6.455, 3.721, 6.133], [-6.456, -0.002, 6.797], [-4.843, 2.791, 6.797], [-3.23, 5.585, 6.797], [-4.843, -2.796, 6.797], [-3.23, -0.002, 6.797], [-1.618, 2.791, 6.797], [-0.005, -0.002, 6.797], [-4.839, 0.929, 8.118], [-3.226, 3.723, 8.118], [-1.613, 6.516, 8.118], [-3.226, -1.864, 8.118], [-1.613, 0.929, 8.118], [-6.452, -1.864, 8.118], [-6.452, 3.723, 8.118], [-6.45, 0.0, 8.782], [-4.837, 2.794, 8.782], [-3.224, 5.588, 8.782], [-4.837, -2.793, 8.782], [-3.224, 0.0, 8.782], [-1.611, 2.794, 8.782], [-8.062, 2.794, 8.782], [-3.226, 1.862, 9.442], [-1.613, 4.656, 9.442], [-6.452, 1.862, 9.442], [-1.613, -0.931, 9.442], [-6.452, -3.725, 9.442], [-4.839, -0.931, 9.442], [-4.839, 4.656, 9.442], [-6.452, -0.002, 10.764], [-4.837, 2.795, 10.764], [-3.223, 5.588, 10.764], [-4.84, -2.794, 10.765], [-3.226, -0.0, 10.763], [-1.613, 2.796, 10.764], [0.003, -0.002, 10.764], [-3.226, 1.864, 11.426], [-1.612, 4.658, 11.437], [-6.451, 1.858, 11.427], [-1.609, -0.932, 11.428], [-6.454, -3.722, 11.425], [-4.841, -0.933, 11.428], [-4.836, 4.658, 11.424], [-4.84, 0.928, 12.073], [-3.224, 3.732, 12.083], [-1.606, 6.516, 12.087], [-3.224, -1.863, 12.073], [-1.612, 0.933, 12.069], [-6.457, -1.863, 12.086], [-6.45, 3.724, 12.079], [-3.221, 1.849, 13.415], [-1.616, 4.655, 13.457], [-6.435, 1.86, 13.434], [-1.625, -0.917, 13.42], [-6.464, -3.739, 13.426], [-4.824, -0.924, 13.425], [-4.839, 4.668, 13.427], [-4.831, 0.923, 14.05], [-3.226, 3.74, 14.067], [-1.598, 6.516, 14.088], [-3.225, -1.854, 14.043], [-1.617, 0.93, 14.041], [-6.465, -1.87, 14.08], [-6.449, 3.722, 14.031], [-6.424, -0.015, 14.78], [-4.806, 2.809, 14.738], [-3.236, 5.632, 14.772], [-4.868, -2.798, 14.732], [-3.225, 0.008, 14.785], [-1.638, 2.772, 14.776], [-6.439, -5.612, 14.75], [-10.261, 1.688, 17.222], [-5.929, 5.412, 17.282], [-11.329, 7.233, 17.202], [-8.107, 3.594, 17.264], [-7.068, 11.004, 17.274], [-10.794, 4.481, 17.225], [-9.222, 9.161, 17.166], [-6.49, 8.232, 17.213], [-8.604, 6.376, 17.175], [-11.331, 2.938, 19.446], [-7.028, 6.676, 19.442], [-10.764, 0.14, 19.448], [-9.188, 4.834, 19.441], [-6.498, 3.877, 19.468], [-11.873, 5.726, 19.447], [-8.643, 2.014, 19.439], [-7.591, 9.443, 19.439], [-9.714, 7.6, 19.415], [-5.953, 9.78, 21.602], [-8.103, 7.918, 21.602], [-5.415, 6.987, 21.602], [-10.254, 6.056, 21.602], [-7.566, 5.124, 21.602], [-4.878, 4.193, 21.602], [-9.716, 3.262, 21.602], [-7.028, 2.331, 21.602], [-9.179, 0.468, 21.602], [-10.254, 1.71, 23.869], [-5.953, 5.435, 23.869], [-11.329, 7.297, 23.869], [-8.103, 3.572, 23.869], [-7.028, 11.022, 23.869], [-10.792, 4.504, 23.869], [-9.179, 9.16, 23.869], [-6.49, 8.228, 23.869], [-8.641, 6.366, 23.869]]}, "run_times": ["search of a film's placings with PET-MAD (120 atoms): 59 s on 16 vCPUs (AMD EPYC).", "r²SCAN+rVV10 relaxation of a slab, 5 runs (36 to 120 atoms): 37 to 339 s each on 16 vCPUs (AMD EPYC, Intel Xeon).", "r²SCAN+rVV10 levels of a slab (120 atoms): 89 s on 16 vCPUs (AMD EPYC)."]}